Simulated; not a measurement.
{"formula": "Hf2Ga3", "space_group": "P4/m", "property": "optical response and colour of a metal", "method": {"name": "r²SCAN", "program": "dft", "known_error": "In our tests on 21 metals, its reflectance near 633 nm missed the measured one by 4 percentage points in the median, but by 19 to 28 in copper, TiN and AuAl₂, and in an earlier test by 38 in VN."}, "notes": ["The spectrum is that of independent particles, without local fields or spin–orbit coupling. The free electrons' damping isn't calculated, but taken as 0.1 eV. The transitions between bands are smeared by 0.1 eV, and their lifetimes, which would smooth peaks and dips, are left out.", "A reflectance is a flat surface's at normal incidence, and the colour is that of its mirror reflection in daylight. They and ε are means over polarisations. The film is free-standing and has that mean ε, and the sunlight is AM1.5G. The sphere is far smaller than the wavelength, and a value for a range is a mean over photon energy.", "The lowest plasmon is taken as the first energy at which ε₁ rises through zero with an ε₂ under 2, or under 5 if that zero is sharp. The strongest peak of energy loss can lie far higher. Over 8 eV ε₁ often grazes zero, so the plasmon can be many eV wide, and another zero could have counted. Its energy hasn't been tested against measurement."], "values": {"unscreened_plasma_energy_of_free_electrons_eV": 3.99, "least_unscreened_plasma_energy_over_polarisations_eV": 3.41, "polarisation_of_plasmon_and_onset": "across c", "lowest_plasmon_eV": 16.6, "interband_onset_eV": null, "reflectance_percent": {"450 nm": 54, "550 nm": 52, "633 nm": 52, "650 nm": 52}, "permittivity_at_633_nm": {"ε1": 5.8, "ε2": 22}, "interband_ε2": {"0.5 eV": 59, "0.75 eV": 49, "1 eV": 34, "1.25 eV": 24, "1.5 eV": 23, "2 eV": 22, "3 eV": 19, "5 eV": 11}, "colour_CIELAB": {"L*": 77, "a*": 1, "b*": -1, "C*": 2}, "sunlight_absorbed_by_an_opaque_piece_percent": 43, "daylight_through_a_10_nm_film_percent": 20, "width_of_hyperbolic_range_eV": 0.0, "absorption_of_a_small_sphere_in_water_um2_per_um3": {"400 to 700 nm": 11, "700 to 1350 nm": 5.2}, "mean_interband_ε2_from_800_to_2500_nm": 36}, "structure": {"cell": {"a": 6.551, "c": 4.119}, "sites": [["Hf", "4j", 0.1946, 0.367, 0], ["Ga", "1a", 0, 0, 0], ["Ga", "1d", 0.5, 0.5, 0.5], ["Ga", "4k", 0.1034, 0.6795, 0.5]], "relaxed_in": "r²SCAN", "starting_structure": "a calculated one from the Alexandria database"}, "ground_state": {"method": "r²SCAN", "program": "dft", "energy_above_hull_meV_per_atom": 67, "magnetic_order": "none"}, "notes_on_the_results": {"notes": ["The free electrons' plasma energy is 3.99 eV (4.2 across c and 3.4 along c). The plasmon is given for light polarised across c, where the crystal conducts best. That polarisation's ε₁ first rises through zero at 1.33 eV, but with an ε₂ of 25 that is too damped to count as a plasmon. The lowest zero that is sharp, or has little loss, is the plasmon at 16.60 eV.", "For light polarised across c, the ε₂ of the transitions between bands is already over 1 at 0.3 eV, the lowest energy that is looked at, so no onset is given. A clear window, in which it stays under 1 just above the plasmon, is looked for only where the plasmon lies under 5 eV.", "The absorption of a small sphere of it in water has no strong, clear peak between 0.5 and 5 eV, but rises to 48 μm² per μm³ by 5 eV. The sphere's plasmon needs ε₁ near −3.5 and a small ε₂.", "From 2.78 eV to 3.65 eV, ε₁ is negative for one polarisation and positive for another, and that is the widest of several such stretches. But to count as hyperbolic it has to be larger in size than ε₂ in both, and no such range is 0.05 eV wide. Within that stretch it comes nearest at 3.16 eV, where ε is −2.6 + 18i across c and 3.3 + 17i along c.", "The remaining notes are on the crystal's structure and ground state.", "The crystal lies 67 meV per atom above another structure of this formula, a measured one (COD 1522706) in space group Fdd2."]}, "run_times": {"this_property": ["r²SCAN single point with independent-particle optics (10 atoms, 350 k-points, 175-point k-mesh for the optics, 166 bands, k·p interpolation between the k-points): 2.3 min on 4 vCPUs (Intel Xeon)."]}}